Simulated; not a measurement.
{"formula": "Gd3Ir", "space_group": "Pnma", "property": "electric field gradients and quadrupole couplings", "method": {"name": "r²SCAN", "program": "dft", "known_error": "These runs use the DFT code's usual PAW data, as the ground state did."}, "notes": ["The gradients are for atoms at rest. Vzz is the tensor's principal value of largest size. A coupling is the size of eQVzz/h, for the isotope's tabulated quadrupole moment Q (Stone, IAEA, INDC(NDS)-0833, 2021). A site's number counts its element's sites in the structure's order.", "Spin–orbit coupling is left out, which can move the gradients at and beside Gd and Ir. In our tests it moved some heavy elements' by next to nothing, and Bi's in Bi₂Se₃ by over half.", "The gradient at Gd1 and Gd2 is less sure than the known error says: in our tests on three metals, Gd's was 0.4 to 1.6 times the measured one.", "The gradients are those of the magnetic state, whose order, uneven filling of the orbitals or slight distortion can give a site a gradient or an asymmetry that the structure's symmetry forbids. Where it makes a site's atoms differ, the largest is given. An NQR line leaves out the hyperfine field of that order, which would split it.", "The remaining notes are on the crystal's structure and ground state.", "r²SCAN can choose the wrong magnetic order in a metal."], "caution": "Some of these results are doubtful; see the notes after them.", "values": {"sites": {"Gd1": {"Vzz_1e21_V_per_m2": -12.2, "asymmetry": 0.22, "isotope": "155Gd", "quadrupole_coupling_size_MHz": 374, "highest_NQR_line_MHz": 188}, "Gd2": {"Vzz_1e21_V_per_m2": 9.08, "asymmetry": 0.49, "isotope": "155Gd", "quadrupole_coupling_size_MHz": 279, "highest_NQR_line_MHz": 145}, "Ir": {"Vzz_1e21_V_per_m2": 23.9, "asymmetry": 0.54, "Vzz_axis": "along a", "isotope": "191Ir", "quadrupole_coupling_size_MHz": 471, "highest_NQR_line_MHz": 247}}}, "structure": {"cell": {"a": 7.152, "b": 9.761, "c": 6.417}, "sites": [["Gd", "4c", 0.043, 0.25, 0.1503], ["Gd", "8d", 0.1721, 0.0668, 0.6743], ["Ir", "4c", 0.3803, 0.25, 0.9401]], "relaxed_in": "r²SCAN", "starting_structure": "a calculated one from the Open Quantum Materials Database"}, "ground_state": {"method": "r²SCAN", "program": "dft", "energy_above_hull_meV_per_atom": 5, "magnetic_order": "ferromagnetic"}, "notes_on_the_results": {"notes": ["By Löwdin's projections in the DFT code, Ir's d orbitals hold 8.11 electrons, and dxy + dx²−y² − (dxz + dyz)/2 − dz² is +0.02, with z along the axis of Vzz. These counts move charge from anions to cations, so they compare only between sites with like neighbours, and to about 0.03 electron. A positive imbalance makes Vzz more positive, but uneven p orbitals, which aren't counted, often outweigh it.", "The gradient at Ir is less sure than the known error says.", "At Gd1 and Gd2, a coarser mesh of k-points may change the gradient by up to a quarter, or by 0.04 × 10²¹ V/m² where it is small."]}, "run_times": {"this_property": ["r²SCAN single point with electric field gradients (16 atoms, 420 k-points, spin-polarised): 5.0 min on 16 vCPUs (Intel Xeon).", "r²SCAN single point with electric field gradients on a coarser k-mesh as a check (16 atoms, 200 k-points, spin-polarised): 95 s on 16 vCPUs (Intel Xeon).", "r²SCAN single point (16 atoms, 200 k-points, spin-polarised): 1.8 min on 16 vCPUs (AMD EPYC).", "Together these used 2.2 vCPU-hours."]}}